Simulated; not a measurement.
{"material": "amorphous SiO₂/largely crystalline HfO₂ with an oxide layer of 75% Al and 25% Zr", "family": "dipole layers between amorphous silica and largely crystalline hafnia", "design": {"dopant": "Al", "codopant": "Zr", "share": 25}, "added_cations_1e14_per_cm2": {"Al": 5.44, "Zr": 1.81}, "method": "Learned potentials made this structure. NEP89 quenched the two films, and PET-MAD relaxed them, and then, with every mass set to 25 u, melted the middle of the stack at 5000 K, held it at 3200 K for 4.5 ps, cooled it to 1400 K in 9 ps and then to 100 K, and relaxed it. r²SCAN at 500 eV (PAW, Γ point, dipole correction) then relaxed it for up to 12 steps, towards 0.12 eV/Å. Atoms tagged 0 stayed where the potentials put them, and those tagged 2 moved as one body. The undoped stacks' and crystalline oxides' values were calculated beforehand in the DFT code, with the same PAW files. A threshold shift is the vacuum step of a blank, which is the same stack with a layer of HfO₂, less this stack's.", "check_against_measurements": "This method missed its check: for six elements, differences between mean shifts were 0.32 V off, where 0.25 was allowed and predicting no change gives 0.44. That supports a large change's direction, and not its size. The other quantities are unchecked. Measured with Al alone, in other stacks: +40 mV for each 10¹⁴/cm² (Suarez-Segovia et al., IEEE Electron Device Letters), and +0.12 V for 0.56 nm of its oxide (Zheng et al., IEEE Transactions on Electron Devices, 2022). No measured shift was compared for Zr.", "limits": "There is no silicon channel, gate metal or fixed charge, and the layer was put at the interface by hand. The potentials have no explicit long-range electrostatics. PET-MAD's energies favour large dipoles more than r²SCAN's do, so it probably exaggerates differences between layers. The slab's free faces can set its gap. The melt's height is fixed by an assumed volume for each oxide, which the added thickness mostly repeats.", "note": "This is one small glass. Its step scatters from glass to glass by 0.6 to 1.2 V, depending on the layer, so only the mean of many is a prediction. A state's shares are as the DFT code divides it among the atoms, and another division would give other shares.", "zero_of_the_shifts": "The blank only adds HfO₂ to HfO₂, which should shift nothing, yet its vacuum step lies 0.26 ± 0.05 V from that of the stack with no layer, for an unknown cause. So the zero of these shifts is unsure by about that much, and those from the blank were mostly more negative than the measured ones.", "threshold_shift_of_all_cells_V": {"mean": 0.137, "standard_error": 0.077, "cells": 126, "mean_from_the_stack_with_no_layer": 0.397}, "r2SCAN": {"vacuum_step_hafnia_less_silica_eV": -0.214, "slab_gap_eV": 3.694, "highest_filled_state_shares": {"O": 0.95, "Si": 0.0, "Hf": 0.05, "Al": 0.0, "Zr": 0.0}, "lowest_empty_state_shares": {"O": 0.55, "Si": 0.42, "Hf": 0.01, "Al": 0.02, "Zr": 0.0}, "threshold_shift_V": -1.125, "largest_force_left_eV_per_angstrom": 0.077, "dopants": {"Al": {"effective_coordination_number": 4.07, "oxygen_bond_angstrom": 1.777, "share_of_its_oxygens_on_Si": 0.6, "share_of_its_oxygens_on_Hf": 0.45}, "Zr": {"effective_coordination_number": 5.81, "oxygen_bond_angstrom": 2.099, "share_of_its_oxygens_on_Si": 0.25, "share_of_its_oxygens_on_Hf": 0.92}}, "Si_O_Si_bridges": 37, "oxygens_on_one_Si": 21, "O_O_bonds": 0}, "structure_from_the_learned_potentials": {"cell_angstrom": [10.5, 10.5, 29.0], "elements": "O Si O O O O Si O O O Si O O O Si O O Si O Si O Si O O O Si O Si Si O Si Si O O O O Si O O O O O Si O O O O O Si Si Si Si O O O O O O O O Si O O Si Si Si O O Si O Si O Hf O O O Hf Hf Hf O O O Hf Hf O O O Hf Hf O O Hf O O O O Hf O O Hf Hf Hf O O O O O O Hf O Hf O O O O O Hf O Hf Hf O Hf O Hf O O O O O O Hf O Hf O O O O O Hf Hf O O O O O Al Zr Zr O Al O O Al O O O O O O Al Al Al O O O", "tags": "101011110110010110111010100010111101110000100001001010100100000101101100222222211122122112121111122112221122211121212121212121212211221212111211111111111111111111111", "positions_angstrom": [[3.198, 9.216, 12.773], [9.276, 6.598, 8.918], [1.456, 10.273, 10.6], [2.996, 5.014, 5.201], [6.403, 2.338, 11.02], [8.329, 8.404, 11.504], [6.956, 2.223, 15.26], [7.892, 10.291, 13.214], [1.563, 6.036, 6.932], [8.988, 6.128, 10.432], [9.442, 2.46, 12.032], [9.256, 2.443, 7.485], [2.486, 1.594, 8.925], [5.903, 8.666, 12.718], [8.118, 1.306, 7.374], [8.886, 1.474, 10.864], [2.154, 5.213, 13.438], [5.619, 5.34, 8.472], [3.745, 0.811, 11.333], [2.846, 0.356, 10.011], [6.523, 2.219, 13.711], [3.418, 9.474, 7.455], [4.51, 0.596, 14.152], [8.483, 7.932, 8.4], [3.146, 9.907, 16.103], [4.455, 5.193, 5.904], [5.246, 6.572, 5.542], [1.819, 4.564, 6.268], [4.064, 8.502, 16.27], [4.248, 5.209, 7.562], [3.52, 0.382, 12.933], [1.111, 3.838, 10.247], [7.809, 0.921, 15.684], [2.278, 4.798, 10.597], [0.328, 7.123, 8.864], [6.885, 6.321, 11.907], [7.176, 9.398, 12.11], [0.305, 5.915, 15.313], [0.644, 3.569, 8.773], [4.739, 2.2, 7.618], [10.146, 8.079, 6.49], [4.772, 8.794, 6.879], [8.419, 6.821, 11.811], [6.522, 4.073, 7.953], [7.016, 1.912, 6.34], [3.622, 9.763, 9.058], [6.17, 6.789, 8.0], [6.757, 10.282, 10.818], [5.922, 2.996, 6.862], [5.887, 7.631, 6.626], [7.347, 1.197, 10.374], [8.675, 8.676, 6.974], [4.205, 6.522, 12.134], [8.685, 10.321, 7.023], [0.264, 3.239, 11.409], [0.257, 4.085, 6.165], [2.465, 3.141, 6.79], [9.234, 6.586, 13.148], [2.119, 8.528, 7.308], [7.323, 1.287, 8.789], [10.026, 3.853, 7.619], [3.101, 0.407, 6.722], [5.366, 3.873, 5.602], [5.504, 5.624, 11.609], [0.922, 7.451, 7.371], [6.688, 3.117, 12.405], [5.545, 4.259, 12.457], [9.201, 5.213, 8.019], [1.388, 4.837, 14.775], [5.309, 5.327, 10.036], [3.167, 1.871, 7.47], [7.318, 8.254, 6.136], [9.709, 2.357, 22.27], [8.354, 9.361, 23.73], [3.103, 5.857, 23.74], [8.353, 5.857, 23.731], [9.721, 5.856, 22.263], [7.052, 4.104, 23.369], [9.721, 9.358, 22.261], [5.654, 2.096, 16.254], [1.972, 5.577, 18.859], [0.944, 8.34, 16.194], [1.807, 7.607, 23.37], [7.058, 7.608, 23.361], [9.746, 6.779, 17.528], [8.295, 0.621, 21.78], [5.904, 2.359, 23.798], [7.346, 9.704, 17.05], [3.013, 7.512, 19.602], [3.045, 4.1, 21.789], [7.194, 2.421, 19.864], [1.799, 0.609, 23.377], [9.213, 0.617, 18.002], [9.567, 9.52, 20.23], [4.171, 5.904, 20.166], [1.088, 7.886, 19.084], [0.172, 1.931, 18.341], [0.651, 2.357, 23.799], [5.574, 4.105, 21.985], [9.327, 0.13, 14.49], [8.521, 3.999, 19.496], [4.469, 5.858, 22.267], [0.325, 4.105, 21.987], [5.913, 5.862, 23.79], [2.37, 4.997, 16.105], [7.87, 8.574, 18.545], [3.058, 7.609, 21.785], [5.573, 0.611, 21.985], [4.457, 2.359, 22.276], [9.647, 2.176, 20.1], [8.208, 0.535, 19.707], [9.326, 5.8, 20.121], [5.914, 9.356, 23.791], [4.144, 1.033, 17.866], [5.584, 7.609, 21.973], [5.54, 9.131, 16.512], [7.052, 0.61, 23.368], [1.518, 0.202, 18.242], [4.468, 9.359, 22.269], [9.485, 7.383, 15.0], [3.095, 2.36, 23.758], [9.506, 7.671, 19.328], [8.296, 4.098, 21.781], [5.699, 2.376, 18.495], [0.662, 5.861, 23.794], [9.927, 1.645, 13.302], [3.103, 9.36, 23.741], [9.806, 3.657, 18.008], [0.325, 0.612, 21.986], [3.044, 0.621, 21.79], [1.221, 9.136, 12.218], [6.596, 0.484, 18.461], [1.8, 4.104, 23.376], [8.346, 2.359, 23.749], [2.018, 0.878, 13.321], [0.336, 7.608, 21.976], [8.829, 9.13, 15.805], [8.309, 7.61, 21.776], [3.067, 0.701, 19.481], [6.905, 5.103, 16.315], [3.81, 9.348, 20.007], [0.661, 9.355, 23.792], [0.754, 3.396, 14.679], [3.419, 7.658, 17.533], [8.273, 3.566, 12.323], [2.449, 5.958, 11.951], [3.076, 4.162, 19.621], [1.192, 6.604, 17.21], [1.844, 2.477, 19.425], [1.54, 1.88, 14.711], [1.489, 7.349, 11.668], [6.945, 4.325, 18.214], [1.427, 9.943, 16.64], [5.148, 4.81, 15.625], [0.591, 0.76, 15.746], [7.726, 6.674, 15.542], [4.057, 7.666, 14.902], [7.791, 3.565, 15.528], [3.047, 2.345, 15.646], [3.782, 3.931, 16.242], [4.185, 0.965, 15.961], [4.446, 8.001, 13.263], [4.388, 2.313, 20.116], [10.393, 9.059, 13.693], [4.174, 3.78, 17.966]]}, "structure_after_r2SCAN": {"cell_angstrom": [10.5, 10.5, 29.0], "elements": "O Si O O O O Si O O O Si O O O Si O O Si O Si O Si O O O Si O Si Si O Si Si O O O O Si O O O O O Si O O O O O Si Si Si Si O O O O O O O O Si O O Si Si Si O O Si O Si O Hf O O O Hf Hf Hf O O O Hf Hf O O O Hf Hf O O Hf O O O O Hf O O Hf Hf Hf O O O O O O Hf O Hf O O O O O Hf O Hf Hf O Hf O Hf O O O O O O Hf O Hf O O O O O Hf Hf O O O O O Al Zr Zr O Al O O Al O O O O O O Al Al Al O O O", "tags": "101011110110010110111010100010111101110000100001001010100100000101101100222222211122122112121111122112221122211121212121212121212211221212111211111111111111111111111", "positions_angstrom": [[3.158, 9.141, 12.678], [9.276, 6.598, 8.918], [1.417, 10.233, 10.542], [2.996, 5.014, 5.201], [6.33, 2.259, 10.989], [8.264, 8.32, 11.461], [6.827, 2.087, 15.198], [7.833, 10.269, 13.098], [1.563, 6.036, 6.932], [8.966, 6.086, 10.41], [9.37, 2.395, 12.037], [9.256, 2.443, 7.485], [2.486, 1.594, 8.925], [5.86, 8.595, 12.677], [8.118, 1.306, 7.374], [8.826, 1.402, 10.87], [2.123, 5.14, 13.382], [5.619, 5.34, 8.472], [3.691, 0.791, 11.324], [2.81, 0.341, 9.996], [6.378, 2.108, 13.654], [3.418, 9.474, 7.455], [4.434, 0.461, 14.125], [8.483, 7.932, 8.4], [3.019, 9.756, 16.002], [4.455, 5.193, 5.904], [5.246, 6.572, 5.542], [1.819, 4.564, 6.268], [3.923, 8.348, 16.175], [4.248, 5.209, 7.562], [3.457, 0.289, 12.895], [1.064, 3.802, 10.266], [7.666, 0.772, 15.598], [2.245, 4.743, 10.604], [0.328, 7.123, 8.864], [6.86, 6.218, 11.92], [7.116, 9.328, 12.039], [0.249, 5.78, 15.242], [0.644, 3.569, 8.773], [4.739, 2.2, 7.618], [10.146, 8.079, 6.49], [4.772, 8.794, 6.879], [8.382, 6.747, 11.799], [6.522, 4.073, 7.953], [7.016, 1.912, 6.34], [3.622, 9.763, 9.058], [6.17, 6.789, 8.0], [6.7, 10.192, 10.729], [5.922, 2.996, 6.862], [5.887, 7.631, 6.626], [7.296, 1.129, 10.364], [8.675, 8.676, 6.974], [4.166, 6.472, 12.085], [8.685, 10.321, 7.023], [0.165, 3.203, 11.385], [0.257, 4.085, 6.165], [2.465, 3.141, 6.79], [9.215, 6.496, 13.113], [2.119, 8.528, 7.308], [7.323, 1.287, 8.789], [10.026, 3.853, 7.619], [3.101, 0.407, 6.722], [5.366, 3.873, 5.602], [5.464, 5.563, 11.604], [0.922, 7.451, 7.371], [6.593, 3.033, 12.378], [5.457, 4.182, 12.416], [9.201, 5.213, 8.019], [1.342, 4.728, 14.697], [5.293, 5.303, 10.022], [3.167, 1.871, 7.47], [7.318, 8.254, 6.136], [9.591, 2.141, 22.16], [8.236, 9.145, 23.62], [2.985, 5.641, 23.63], [8.236, 5.641, 23.622], [9.604, 5.64, 22.153], [6.934, 3.889, 23.259], [9.604, 9.142, 22.152], [5.526, 1.967, 16.187], [1.861, 5.37, 18.742], [0.818, 8.195, 16.1], [1.689, 7.391, 23.26], [6.941, 7.392, 23.252], [9.638, 6.646, 17.398], [8.177, 0.405, 21.67], [5.786, 2.143, 23.688], [7.219, 9.512, 16.964], [2.908, 7.312, 19.522], [2.928, 3.884, 21.679], [7.092, 2.221, 19.753], [1.681, 0.393, 23.267], [9.097, 0.403, 17.887], [9.464, 9.312, 20.115], [4.05, 5.695, 20.054], [0.979, 7.661, 19.005], [0.054, 1.724, 18.229], [0.533, 2.141, 23.69], [5.456, 3.889, 21.875], [9.228, 0.029, 14.44], [8.423, 3.797, 19.4], [4.351, 5.642, 22.158], [0.208, 3.889, 21.877], [5.796, 5.646, 23.68], [2.318, 4.858, 16.027], [7.734, 8.396, 18.461], [2.94, 7.394, 21.676], [5.455, 0.395, 21.876], [4.339, 2.143, 22.167], [9.54, 1.948, 19.988], [8.1, 0.324, 19.599], [9.235, 5.593, 20.003], [5.797, 9.14, 23.682], [4.028, 0.841, 17.78], [5.466, 7.393, 21.864], [5.406, 8.937, 16.441], [6.934, 0.394, 23.259], [1.401, -0.025, 18.174], [4.351, 9.143, 22.16], [9.421, 7.262, 14.995], [2.977, 2.144, 23.648], [9.392, 7.47, 19.23], [8.178, 3.882, 21.671], [5.59, 2.195, 18.416], [0.544, 5.645, 23.684], [9.888, 1.556, 13.278], [2.985, 9.144, 23.632], [9.706, 3.456, 17.908], [0.207, 0.396, 21.876], [2.926, 0.405, 21.681], [1.154, 9.106, 12.18], [6.49, 0.311, 18.337], [1.683, 3.888, 23.266], [8.228, 2.143, 23.639], [1.935, 0.734, 13.28], [0.218, 7.392, 21.867], [8.726, 9.016, 15.713], [8.191, 7.394, 21.666], [2.948, 0.498, 19.39], [6.836, 4.966, 16.256], [3.707, 9.139, 19.902], [0.543, 9.139, 23.683], [0.697, 3.298, 14.556], [3.263, 7.492, 17.418], [8.181, 3.475, 12.333], [2.41, 5.929, 11.925], [2.949, 3.954, 19.523], [1.119, 6.442, 17.13], [1.729, 2.271, 19.305], [1.428, 1.767, 14.645], [1.445, 7.316, 11.65], [6.86, 4.169, 18.137], [1.31, 9.786, 16.555], [5.087, 4.67, 15.561], [0.493, 0.653, 15.704], [7.643, 6.548, 15.476], [3.929, 7.536, 14.793], [7.691, 3.413, 15.459], [2.941, 2.21, 15.576], [3.718, 3.781, 16.164], [4.061, 0.822, 15.908], [4.39, 7.941, 13.195], [4.271, 2.11, 20.016], [10.319, 8.994, 13.632], [4.076, 3.603, 17.883]]}, "run_times": ["melt and quench of 2 cells with the learned potential PET-MAD, 64 runs (165 atoms): 2,112 to 6,407 s each on 4 vCPUs (AMD EPYC, Intel Xeon).", "r²SCAN relaxation, 128 runs (165 atoms): 99 to 1,020 s each on 16 vCPUs (AMD EPYC, Intel Xeon).", "HSE06 single point, 3 runs (165 atoms): 383 to 416 s each on 16 vCPUs (AMD EPYC)."]}